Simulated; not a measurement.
{"formula": "La3CuO", "space_group": "Cmcm", "property": "magnetic moments under pressure", "method": {"name": "r²SCAN, from cells of slightly less and more volume with the shape and atoms relaxed, at 0 K", "program": "dft", "known_error": "In our tests of r²SCAN on three strongly magnetic metals, the net moment's fall with pressure was within 12% of the measured one in two of them, but three times too small in YFe₂, and in 29 crystals whose d ln m/d ln V was 1 or more, another meta-GGA found no magnetic order in half, and typically differed by a factor of two in the rest."}, "caution": "Some of these results are doubtful; see the notes after them.", "structure": {"cell": {"a": 3.868, "b": 12.689, "c": 9.927}, "sites": [["La", "4c", 0, 0.0662, 0.25], ["La", "8f", 0, 0.372, 0.0619], ["Cu", "4c", 0, 0.7523, 0.25], ["O", "4a", 0, 0, 0]], "relaxed_in": "r²SCAN", "starting_structure": "a calculated one from the Alexandria database"}, "values": {"log_moment_slope_with_log_volume": null, "hydrostatic_bulk_modulus_GPa": 57.0}, "ground_state": {"method": "r²SCAN", "program": "dft", "energy_above_hull_meV_per_atom": 52, "magnetic_order": "ferromagnetic", "kind_of_order_is_decided_in_this_method": false}, "notes_on_the_results": {"notes": ["With 2% less and more volume (steps of 0.02 in ln V), and the shape and atoms relaxed, in the same magnetic order, the pressure changes by +1.27 and −1.01 GPa, which is a bulk modulus of 57.0 GPa. Each 1% of volume changes a by 0.21%, b by 0.40% and c by 0.39%.", "The integral of the spin density's size, which is 0.18 μB per atom, changes by +2.64% when squeezed and by −14.05% when stretched, but some spins turn over, so no slope is given.", "Its elastic constants didn't settle whether the structure is mechanically stable, and these results are for it with its symmetry kept.", "The remaining notes are on the crystal's structure and ground state.", "Another structure of this formula, one built by analogy with a form of La₃AuO, in space group Pnma, lies 40 meV per atom below the crystal.", "The magnetic order is undecided, since the lowest states are too close to rank with confidence. DFT often gives a metal weak moments that the real one lacks, so this one's may not be real."]}, "run_times": {"this_property": ["r²SCAN relaxation in a fixed cell, 8 runs (10 atoms, 432 k-points, spin-polarised): from 58 s (3 steps) to 2.8 min (4 steps) on 16 vCPUs, summing to 14 min."]}}